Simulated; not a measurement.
{"formula": "La2Pt6SnB", "space_group": "R-3m", "property": "optical response and colour of a metal", "method": {"name": "r²SCAN", "program": "dft", "known_error": "In our tests on 21 metals, its reflectance near 633 nm missed the measured one by 4 percentage points in the median, but by 19 to 28 in copper, TiN and AuAl₂, and in an earlier test by 38 in VN."}, "notes": ["The spectrum is that of independent particles, without local fields or spin–orbit coupling. The free electrons' damping isn't calculated, but taken as 0.1 eV. The transitions between bands are smeared by 0.1 eV, and their lifetimes, which would smooth peaks and dips, are left out.", "A reflectance is a flat surface's at normal incidence, and the colour is that of its mirror reflection in daylight. They and ε are means over polarisations. The film is free-standing and has that mean ε, and the sunlight is AM1.5G. The sphere is far smaller than the wavelength, and a value for a range is a mean over photon energy. The dip is the lowest clear local minimum from 390 to 750 nm, and its place is only rough.", "r²SCAN misplaces the f levels of La, so the transitions from or to them are unreliable.", "The lowest plasmon is taken as the first energy at which ε₁ rises through zero with an ε₂ under 2, or under 5 if that zero is sharp. The strongest peak of energy loss can lie far higher. Over 8 eV ε₁ often grazes zero, so the plasmon can be many eV wide, and another zero could have counted. Its energy hasn't been tested against measurement."], "values": {"unscreened_plasma_energy_of_free_electrons_eV": 3.23, "least_unscreened_plasma_energy_over_polarisations_eV": 3.04, "polarisation_of_plasmon_and_onset": "along c", "lowest_plasmon_eV": 11.48, "interband_onset_eV": null, "reflectance_percent": {"450 nm": 46, "550 nm": 55, "633 nm": 58, "650 nm": 57}, "permittivity_at_633_nm": {"ε1": -1.1, "ε2": 26}, "dip_in_reflectance": {"wavelength_nm": 720, "reflectance_percent": 53}, "interband_ε2": {"0.5 eV": 46, "0.75 eV": 26, "1 eV": 29, "1.25 eV": 33, "1.5 eV": 26, "2 eV": 25, "3 eV": 10, "5 eV": 8.2}, "plasmonic_quality_−ε1/ε2_at_633_nm": 0.04, "colour_CIELAB": {"L*": 79, "a*": 0, "b*": 9, "C*": 9}, "sunlight_absorbed_by_an_opaque_piece_percent": 44, "daylight_through_a_10_nm_film_percent": 25, "width_of_hyperbolic_range_eV": 0.0, "absorption_of_a_small_sphere_in_water_um2_per_um3": {"400 to 700 nm": 18, "700 to 1350 nm": 5.2}, "mean_interband_ε2_from_800_to_2500_nm": 30}, "structure": {"cell": {"a": 5.803, "c": 19.97}, "sites": [["La", "6c", 0, 0, 0.2761], ["Pt", "18h", 0.1626, 0.8374, 0.1062], ["Sn", "3a", 0, 0, 0], ["B", "3b", 0, 0, 0.5]], "relaxed_in": "r²SCAN", "starting_structure": "a calculated one from the Alexandria database"}, "ground_state": {"method": "r²SCAN", "program": "dft", "energy_above_hull_meV_per_atom": 61, "magnetic_order": "none"}, "notes_on_the_results": {"notes": ["The free electrons' plasma energy is 3.23 eV (3.0 across c and 3.6 along c). The plasmon is given for light polarised along c, where the crystal conducts best. That polarisation's ε₁ first rises through zero at 1.47 eV, but with an ε₂ of 15 that is too damped to count as a plasmon. The lowest zero that is sharp, or has little loss, is the plasmon at 11.48 eV.", "Up to 8 eV, the mean ε₂ of the transitions between bands has a local peak of 33 at 1.2 eV. For light polarised along c, the ε₂ of the transitions between bands is already over 1 at 0.3 eV, the lowest energy that is looked at, so no onset is given. A clear window, in which it stays under 1 just above the plasmon, is looked for only where the plasmon lies under 5 eV.", "At 633 nm, depending on the polarisation, it reflects 60% across c and 56% along c, a contrast of 4 points.", "The absorption of a small sphere of it in water has no strong, clear peak between 0.5 and 5 eV, but rises to 52 μm² per μm³ by 5 eV. The sphere's plasmon needs ε₁ near −3.5 and a small ε₂.", "From 4.71 eV to 6.02 eV, ε₁ is negative for one polarisation and positive for another, and that is the widest of several such stretches. But to count as hyperbolic it has to be larger in size than ε₂ in both, and no such range is 0.05 eV wide. Within that stretch it comes nearest at 5.12 eV, where ε is 1.1 + 8.2i across c and −0.62 + 8.0i along c."]}, "run_times": {"this_property": ["r²SCAN single point with independent-particle optics (10 atoms, 320 k-points, 186 bands, k·p interpolation between the k-points): 2.3 min on 4 vCPUs (AMD EPYC)."]}}